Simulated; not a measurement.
{"subject": "a clean grain boundary", "material": "Ag (fcc)", "boundary": "Σ99 (771)[1-10] symmetric tilt boundary", "method": "Plane-wave PAW DFT in our DFT code, at 0 K, without vibrations or spin–orbit coupling. The cell is a periodic bicrystal of 60 atoms, with two equivalent boundaries about 13 Å apart. r²SCAN relaxed its atoms (to 0.01 eV/Å, from a shaken start in place of the program's test for saddles) and its third vector, with the other two held at r²SCAN's bulk lattice. The boundary's energy is the bicrystal's excess over the perfect crystal, on the same k-points in the plane. The work of separation is the energy to part one boundary into two faces in the same repeat, so it has no plastic work and no larger reconstruction. The faces are as the cut leaves them, and may keep part of the boundary. r²SCAN relaxed the faces on a coarser mesh, and their energy is on the bicrystal's. The values in PBEsol and RPBE are single points on r²SCAN's structures, scaled evenly to each method's own bulk volume. The bicrystal's mesh has 88 k-points, a Gaussian smearing of 0.15 eV is extrapolated to none, and the smooth cutoff's middle is 450 eV in r²SCAN, 450 eV in PBEsol and 450 eV in RPBE. The search for lower electronic states was on for these energies.", "search": "Potentials only proposed the structures. 9,277 trials, many with annealing, varied the grains' slide and the boundary's number of atoms, in repeats of up to 2 coincidence cells. Most ran on the learned potential NEP89, and the learned potential PET-MAD ranked the best. The first two searches, which were independent, ended on the same energy. r²SCAN relaxed 4 candidates, and this is the lowest that ended soundly, or the simplest within 0.003 J/m² plus 0.7% of it. The cut is the weakest that the potential found among 46 flat and wavy ones, with the two weakest compared in r²SCAN.", "lab_check": "This sort missed its lab check, of clean boundaries in metals. The median of three of our higher-energy boundaries stood for a polycrystal. The energies were measured hot, and ours are at 0 K. Works of separation are unchecked.", "our_tests": "These are of samples from all our crystals. Of 62 boundaries searched again, about three times as long and from other seeds, 4 fell by 3 to 5% in energy and no other by over 1%. In 30, grains 1.7 times as thick changed the energy by 1.3% on average (at most 6.5%), and the excess volume by 0.03 Å (10% of its mean). Relaxing 13 again, with no symmetry and the program's own tolerances and test for saddles, left 12 within 0.5%, while one grain of the other transformed. On six, VASP's r²SCAN was within 3% of our DFT code's in the work of separation, and in the energy within 4%, or 0.003 J/m² for a twin of 0.02.", "doubts": ["Some of these results are doubtful; see the notes after them."], "geometry": {"relation": "The upper grain is the lower one turned by 180° about the boundary's normal.", "disorientation_deg": 11.5, "lower_grain's_directions": {"x": "[1-10]", "y": "[1 1 -14]"}, "r²SCAN_lattice_constants_A": [4.105, 4.105, 4.105], "in_series": ["symmetric tilt about [1-10], at 168.5° (the tilt angle, which is 0° on (001))"]}, "boundary_energy_J_m2": {"r²SCAN": 0.358, "PBEsol": 0.433, "RPBE": 0.286}, "work_of_separation_J_m2": {"r²SCAN": 1.82, "PBEsol": 1.99, "RPBE": 1.07}, "agreement": "The methods agree on the sign of the boundary's energy, and span 41% of r²SCAN's value. The methods agree on the sign of the work of separation, and span 51% of r²SCAN's value.", "r²SCAN_plain_faces": {"about": "r²SCAN relaxed the perfect crystal's slab, 14 Å thick or more and in its smallest repeat, at the flat cut on this plane that the potential found weakest. Where the grains' planes differ, it's the mean of their two slabs. The work to those faces is the work of that cleaving less the boundary's energy.", "work_of_cleaving_the_perfect_crystal_J_m2": 2.15, "work_of_separation_to_those_faces_J_m2": 1.79}, "r²SCAN_form": {"about": "A bond joins atoms within 3.5 Å. An atom is disturbed if its nearest shells, of twelve or more atoms, lie, as a root mean square, over a tenth of the shortest bond from their places in either grain. A hole's radius is the distance from its middle to the nearest nucleus. Counts are for one boundary.", "excess_volume_A3_per_A2": 0.12, "repeat_in_coincidence_cells": 1, "repeat's_area_A2": 41.9, "the_boundary's_plane_is": "no mirror or glide plane", "disturbed_atoms_per_nm2": 40.6, "net_bonds_missing_per_nm2": 7.2, "bonds_cut_in_separation_per_nm2": 47.7, "shortest_distances_A": {"bicrystal": {"Ag–Ag": 2.7}, "bulk": {"Ag–Ag": 2.9}}, "roomiest_hole's_radius_A": {"bicrystal": 2.27, "bulk": 2.05}}, "r²SCAN_sites": {"about": "The 12 most disturbed of the boundary's unlike sites, and then the bulk's.", "columns": ["element", "height_over_the_boundary_A", "in_each_repeat", "bonds", "shortest_bond_A", "mean_bond_A", "voronoi_volume_A3", "bader_charge_e"], "rows": [["Ag", -1.46, 1, 11, 2.7, 2.92, 18.3, 0.01], ["Ag", 1.39, 1, 11, 2.73, 2.92, 18.6, 0.01], ["Ag", -0.08, 1, 12, 2.81, 2.9, 17.3, 0.01], ["Ag", 0.5, 1, 11, 2.73, 2.89, 17.9, -0.01], ["Ag", -1.08, 1, 12, 2.81, 2.91, 17.4, 0.0], ["Ag", -2.61, 1, 12, 2.84, 2.93, 17.8, 0.0], ["Ag", -0.36, 1, 12, 2.8, 2.94, 18.1, 0.01], ["Ag", 0.95, 1, 12, 2.84, 2.89, 17.1, -0.01], ["Ag", 2.32, 1, 12, 2.82, 2.89, 16.9, 0.0], ["Ag", -3.43, 1, 11, 2.7, 2.88, 17.5, -0.01], ["Ag", 3.66, 1, 11, 2.74, 2.84, 16.8, -0.03], ["Ag", 2.78, 1, 11, 2.85, 2.91, 18.4, 0.0], ["Ag", "bulk", null, 12, 2.9, 2.9, 17.3, 0.0]]}, "r²SCAN_other_forms": [{"repeat_in_coincidence_cells": 1, "boundary_energy_J_m2": 0.374, "excess_volume_A3_per_A2": 0.17}, {"repeat_in_coincidence_cells": 1, "boundary_energy_J_m2": 0.381, "excess_volume_A3_per_A2": 0.22}], "r²SCAN_structure": {"about": "The relaxed bicrystal, in Cartesian Å. One boundary lies at z = 12.50, and the other at about 0.", "cell": [[2.903, 0.0, 0.0], [1.451, 14.441, 0.0], [0.0, 0.0, 25.004]], "atoms": ["Ag 0.73 5.53 0.50", "Ag 3.63 12.58 0.95", "Ag 3.63 8.47 1.23", "Ag 0.73 2.95 1.39", "Ag 0.73 0.16 2.32", "Ag 2.18 10.62 2.54", "Ag 2.18 6.46 2.78", "Ag 2.18 2.17 3.66", "Ag 3.63 12.70 3.92", "Ag 3.63 8.68 4.10", "Ag 0.73 4.50 4.36", "Ag 0.73 0.29 5.33", "Ag 2.18 10.82 5.48", "Ag 2.18 6.70 5.62", "Ag 2.18 2.50 6.38", "Ag 3.63 12.90 6.96", "Ag 3.63 8.88 6.98", "Ag 0.73 4.80 7.23", "Ag 0.73 0.61 8.34", "Ag 2.18 10.93 8.45", "Ag 2.18 6.97 8.49", "Ag 2.18 3.00 9.07", "Ag 3.63 12.99 9.89", "Ag 3.63 8.95 9.95", "Ag 0.73 5.14 10.07", "Ag 2.18 1.14 11.04", "Ag 2.18 10.92 11.42", "Ag 2.18 7.02 11.51", "Ag 2.18 3.92 12.14", "Ag 2.18 13.55 12.42", "Ag 3.63 8.91 13.00", "Ag 0.73 1.86 13.45", "Ag 0.73 5.97 13.73", "Ag 3.63 11.49 13.89", "Ag 3.63 14.28 14.82", "Ag 2.18 3.82 15.04", "Ag 2.18 7.98 15.28", "Ag 2.18 12.27 16.16", "Ag 0.73 1.74 16.42", "Ag 0.73 5.77 16.60", "Ag 3.63 9.94 16.86", "Ag 3.63 14.15 17.83", "Ag 2.18 3.62 17.99", "Ag 2.18 7.74 18.12", "Ag 2.18 11.94 18.88", "Ag 0.73 1.54 19.46", "Ag 0.73 5.56 19.48", "Ag 3.63 9.64 19.73", "Ag 3.63 13.83 20.84", "Ag 2.18 3.51 20.95", "Ag 2.18 7.47 20.99", "Ag 2.18 11.44 21.58", "Ag 0.73 1.45 22.39", "Ag 0.73 5.49 22.45", "Ag 3.63 9.30 22.57", "Ag 2.18 13.30 23.54", "Ag 2.18 3.52 23.92", "Ag 2.18 7.42 24.01", "Ag 2.18 10.52 24.64", "Ag 2.18 0.89 24.92"]}, "notes_on_the_results": {"doubts": ["Few or none of the search's random starts led straight to this form, so a lower one may well exist.", "The grains are distorted even in their middles (an atom's neighbours lie up to 0.29 Å from their places), so the two boundaries interact. ", "Its other forms may differ from it only in their grains' thickness."]}, "run_times": ["search for the boundary's low forms, on the learned potential NEP89 (in LAMMPS) and the learned potential PET-MAD, 4 runs: 688 to 1,063 s each on 16 vCPUs (AMD EPYC, Intel Xeon).", "r²SCAN relaxation of the bulk, in our DFT code (1 atoms): 17 s on 16 vCPUs (AMD EPYC).", "r²SCAN relaxation of one form of the boundary, with single points of it and of the perfect crystal, in our DFT code, 4 runs (60 to 66 atoms): 274 to 540 s each on 16 vCPUs (Intel Xeon, Intel Xeon 6975P-C).", "r²SCAN single points of the bicrystal and the perfect crystal, in our DFT code, 3 runs (60 to 66 atoms): 747 to 2,286 s each on 16 vCPUs (AMD EPYC, Intel Xeon).", "search for the weakest cut, on the learned potential PET-MAD (60 atoms): 49 s on 16 vCPUs (Intel Xeon).", "r²SCAN relaxation and single point of the cleaved cell, in our DFT code, 3 runs (34 to 60 atoms): 411 to 3,118 s each on 16 vCPUs (Intel Xeon).", "PBEsol relaxation of the bulk, in our DFT code (1 atoms): 20 s on 16 vCPUs (AMD EPYC).", "PBEsol single points of the bicrystal and the perfect crystal, in our DFT code (60 atoms): 446 s on 16 vCPUs (Intel Xeon).", "PBEsol single point of the cleaved cell, in our DFT code (60 atoms): 835 s on 16 vCPUs (Intel Xeon).", "RPBE relaxation of the bulk, in our DFT code (1 atoms): 13 s on 16 vCPUs (AMD EPYC).", "RPBE single points of the bicrystal and the perfect crystal, in our DFT code (60 atoms): 601 s on 16 vCPUs (Intel Xeon).", "RPBE single point of the cleaved cell, in our DFT code (60 atoms): 1,587 s on 16 vCPUs (Intel Xeon).", "search for the perfect crystal's weakest flat cut, on the learned potential PET-MAD (34 atoms): 20 s on 8 vCPUs (AMD EPYC)."]}